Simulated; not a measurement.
{"material": "amorphous Ga₀.₇Sc₀.₃O₁.₅ on GaN", "family": "amorphous insulators on GaN and silicon carbide", "design": {"channel": "GaN", "host": "Ga", "guest": "Sc", "share": 0.3, "nitrogen": 0}, "what": "one periodic stack of amorphous Ga₀.₇Sc₀.₃O₁.₅ and GaN(0001), with two interfaces", "formula": "Ga155Sc15H18N120O84", "method": "Quenched from the melt with the learned potential PET-MAD, and partly relaxed in r²SCAN with the channel's inner planes held. The barriers use this stack's line-up, HSE06 edges for the channel, and dielectric-dependent PBE0 edges for the vibrating glass. The channel is two mirrored halves, whose backs are capped with hydrogen and face each other across a gap.", "check_against_measurements": {"summary": "Barriers for holes were compared with 18 photoemission values from three groups, mostly of simple oxides on GaN. A change of insulator within one group's values was 0.63 eV off, against 1.03 eV for predicting no change, but among the metal oxides alone it was hardly better than predicting no change. Barriers for electrons failed the same check (1.6 eV off, no better than no change), and oxynitrides, the interface's own dipole and the other properties are unchecked.", "properties": {"barrier for holes": {"bar": "missed, with an error in a change of 0.63 eV, where 0.5 was allowed and predicting no change gives 1.03", "least_change_taken_as_resolved": "0.65 eV"}}, "failed": {"barrier for electrons": "an error in a change of 1.63 eV, against a bar of 0.50 and 1.60 for predicting no change"}}, "known_limit": "Against 12 measured cases on GaN and SiC, ten of this method's conduction edges were within about 0.8 eV, as often high as low. MgO's was about 3 eV too low, and that of an oxide of Al and Ti 1.5 eV too high. So a change in the barrier for electrons between insulators was no better than predicting none.", "caveats": ["By our own rule, a cell is partly crystallised if its cations' strongest Bragg peak is over half a perfect crystal's. Glassy ones have 0.15 to 0.4 of it, and some lie between.", "The hybrid's gaps of these glasses can miss those of real films by about 2 eV either way. Silica's is 9.9 eV against a measured 8.9 (Afanas'ev and Stesmans, 2000), and MgO's barriers on GaN are 2.3 eV for holes and 0.1 for electrons, against a measured 1.2 and 2.8 (Supardan and colleagues, 2019)."], "against_photoemission": "This very pair wasn't compared. In the check's Ga₂O₃ on GaN, the insulator's conduction edge over the channel's valence edge is 0.38 eV below one group's measured value, and the barrier for holes is within 0.1 eV of one group's measured value. This design may miss by another amount.", "quench_ps": 13.8, "partly_crystallised": false, "strongest_bragg_peak_of_the_cations": 0.327, "barriers_ev": {"electrons": 1.24, "holes": 0.748}, "r2scan_gap_at_one_k_point_ev": 2.251, "largest_force_left_ev_angstrom": 0.123, "structure_from_learned_potential": {"lattice_angstrom": [[9.567, 5.524, 0.0], [-9.567, 5.524, 0.0], [0.0, 0.0, 46.15]], "sites_fractional": [["Ga", 0.0049, 0.5024, 0.6084], ["Ga", 0.1667, 0.8309, 0.6069], ["Ga", 0.0019, 0.9988, 0.6064], ["Ga", 0.1692, 0.333, 0.6078], ["Ga", 0.3382, 0.6633, 0.6061], ["Ga", 0.3319, 0.1637, 0.6091], ["Ga", 0.5009, 0.4971, 0.6089], ["Ga", 0.6746, 0.8347, 0.6091], ["Ga", 0.5007, 0.9996, 0.6067], ["Ga", 0.6635, 0.3287, 0.608], ["Ga", 0.8363, 0.6648, 0.608], ["Ga", 0.8327, 0.1654, 0.6072], ["N", 0.171, 0.6671, 0.5936], ["N", 0.3319, 0.9984, 0.5939], ["N", 0.168, 0.1656, 0.5939], ["N", 0.3365, 0.4964, 0.5932], ["N", 0.5062, 0.8333, 0.5948], ["N", 0.4978, 0.3298, 0.5946], ["N", 0.6682, 0.6645, 0.5948], ["N", 0.8364, 0.0004, 0.5935], ["N", 0.6672, 0.1662, 0.5932], ["N", 0.8336, 0.4964, 0.5946], ["N", 0.0007, 0.8311, 0.5936], ["N", 0.0016, 0.3337, 0.5949], ["Ga", 0.167, 0.6666, 0.5515], ["Ga", 0.333, 0.0003, 0.5517], ["Ga", 0.1674, 0.1668, 0.5517], ["Ga", 0.334, 0.4991, 0.5514], ["Ga", 0.5015, 0.8335, 0.552], ["Ga", 0.4995, 0.3329, 0.5521], ["Ga", 0.6666, 0.6663, 0.5522], ["Ga", 0.8334, 0.9998, 0.5515], ["Ga", 0.6669, 0.167, 0.5514], ["Ga", 0.8333, 0.4994, 0.5521], ["Ga", 0.9999, 0.8328, 0.5514], ["Ga", 0.0004, 0.3335, 0.5521], ["N", 0.0, 0.5, 0.5378], ["N", 0.1667, 0.8333, 0.5378], ["N", 0.0, 0.0, 0.5378], ["N", 0.1667, 0.3333, 0.5378], ["N", 0.3333, 0.6667, 0.5378], ["N", 0.3333, 0.1667, 0.5378], ["N", 0.5, 0.5, 0.5378], ["N", 0.6667, 0.8333, 0.5378], ["N", 0.5, 0.0, 0.5378], ["N", 0.6667, 0.3333, 0.5378], ["N", 0.8333, 0.6667, 0.5378], ["N", 0.8333, 0.1667, 0.5378], ["Ga", 0.0, 0.5, 0.4954], ["Ga", 0.1667, 0.8333, 0.4954], ["Ga", 0.0, 0.0, 0.4954], ["Ga", 0.1667, 0.3333, 0.4954], ["Ga", 0.3333, 0.6667, 0.4954], ["Ga", 0.3333, 0.1667, 0.4954], ["Ga", 0.5, 0.5, 0.4954], ["Ga", 0.6667, 0.8333, 0.4954], ["Ga", 0.5, 0.0, 0.4954], ["Ga", 0.6667, 0.3333, 0.4954], ["Ga", 0.8333, 0.6667, 0.4954], ["Ga", 0.8333, 0.1667, 0.4954], ["N", 0.1667, 0.6667, 0.4815], ["N", 0.3333, 1.0, 0.4815], ["N", 0.1667, 0.1667, 0.4815], ["N", 0.3333, 0.5, 0.4815], ["N", 0.5, 0.8333, 0.4815], ["N", 0.5, 0.3333, 0.4815], ["N", 0.6667, 0.6667, 0.4815], ["N", 0.8333, 1.0, 0.4815], ["N", 0.6667, 0.1667, 0.4815], ["N", 0.8333, 0.5, 0.4815], ["N", 0.0, 0.8333, 0.4815], ["N", 1.0, 0.3333, 0.4815], ["Ga", 0.1667, 0.6667, 0.4391], ["Ga", 0.3333, 1.0, 0.4391], ["Ga", 0.1667, 0.1667, 0.4391], ["Ga", 0.3333, 0.5, 0.4391], ["Ga", 0.5, 0.8333, 0.4391], ["Ga", 0.5, 0.3333, 0.4391], ["Ga", 0.6667, 0.6667, 0.4391], ["Ga", 0.8333, 1.0, 0.4391], ["Ga", 0.6667, 0.1667, 0.4391], ["Ga", 0.8333, 0.5, 0.4391], ["Ga", 0.0, 0.8333, 0.4391], ["Ga", 1.0, 0.3333, 0.4391], ["N", 0.0, 0.5, 0.4253], ["N", 0.1667, 0.8333, 0.4253], ["N", 0.0, 0.0, 0.4253], ["N", 0.1667, 0.3333, 0.4253], ["N", 0.3333, 0.6667, 0.4253], ["N", 0.3333, 0.1667, 0.4253], ["N", 0.5, 0.5, 0.4253], ["N", 0.6667, 0.8333, 0.4253], ["N", 0.5, 0.0, 0.4253], ["N", 0.6667, 0.3333, 0.4253], ["N", 0.8333, 0.6667, 0.4253], ["N", 0.8333, 0.1667, 0.4253], ["Ga", 0.0, 0.5, 0.3829], ["Ga", 0.1667, 0.8333, 0.3829], ["Ga", 0.0, 0.0, 0.3829], ["Ga", 0.1667, 0.3333, 0.3829], ["Ga", 0.3333, 0.6667, 0.3829], ["Ga", 0.3333, 0.1667, 0.3829], ["Ga", 0.5, 0.5, 0.3829], ["Ga", 0.6667, 0.8333, 0.3829], ["Ga", 0.5, 0.0, 0.3829], ["Ga", 0.6667, 0.3333, 0.3829], ["Ga", 0.8333, 0.6667, 0.3829], ["Ga", 0.8333, 0.1667, 0.3829], ["N", 0.1667, 0.6667, 0.369], ["N", 0.3333, 1.0, 0.369], ["N", 0.1667, 0.1667, 0.369], ["N", 0.3333, 0.5, 0.369], ["N", 0.5, 0.8333, 0.369], ["N", 0.5, 0.3333, 0.369], ["N", 0.6667, 0.6667, 0.369], ["N", 0.8333, 1.0, 0.369], ["N", 0.6667, 0.1667, 0.369], ["N", 0.8333, 0.5, 0.369], ["N", 0.0, 0.8333, 0.369], ["N", 1.0, 0.3333, 0.369], ["H", 0.3333, 1.0, 0.3469], ["H", 0.1667, 0.1667, 0.3469], ["H", 0.3333, 0.5, 0.3469], ["H", 0.5, 0.8333, 0.3469], ["H", 0.6667, 0.6667, 0.3469], ["H", 0.6667, 0.1667, 0.3469], ["H", 0.8333, 0.5, 0.3469], ["H", 0.0, 0.8333, 0.3469], ["H", 1.0, 0.3333, 0.3469], ["Ga", 0.0031, 0.5007, 0.9971], ["Ga", 0.1645, 0.834, 0.997], ["Ga", 0.9959, 0.9938, 0.0003], ["Ga", 0.1684, 0.3313, 0.0003], ["Ga", 0.3342, 0.667, 0.0017], ["Ga", 0.3332, 0.166, 0.0006], ["Ga", 0.5041, 0.4972, 0.0021], ["Ga", 0.6673, 0.8313, 0.9995], ["Ga", 0.5015, 0.9993, 0.0066], ["Ga", 0.6694, 0.3321, 0.0006], ["Ga", 0.8357, 0.6653, 0.0012], ["Ga", 0.838, 0.1628, 0.0011], ["N", 0.1672, 0.6699, 0.0129], ["N", 0.3331, 0.9979, 0.0132], ["N", 0.164, 0.1627, 0.0137], ["N", 0.3363, 0.4994, 0.0144], ["N", 0.5022, 0.833, 0.0144], ["N", 0.5018, 0.3288, 0.015], ["N", 0.6681, 0.6669, 0.0141], ["N", 0.8306, 0.9948, 0.015], ["N", 0.6692, 0.1657, 0.014], ["N", 0.8368, 0.4973, 0.0139], ["N", 0.0016, 0.8311, 0.0144], ["N", 0.0026, 0.334, 0.0134], ["Ga", 0.1656, 0.6672, 0.0554], ["Ga", 0.3311, 0.9991, 0.0566], ["Ga", 0.1656, 0.1661, 0.0561], ["Ga", 0.3335, 0.4994, 0.0565], ["Ga", 0.5007, 0.8319, 0.0572], ["Ga", 0.5004, 0.3326, 0.0568], ["Ga", 0.6674, 0.6672, 0.0564], ["Ga", 0.8332, 0.999, 0.0566], ["Ga", 0.6686, 0.1683, 0.0571], ["Ga", 0.8348, 0.5, 0.056], ["Ga", 0.0005, 0.8331, 0.0562], ["Ga", 0.0009, 0.3346, 0.0558], ["N", 0.0, 0.5, 0.0701], ["N", 0.1667, 0.8333, 0.0701], ["N", 0.0, 0.0, 0.0701], ["N", 0.1667, 0.3333, 0.0701], ["N", 0.3333, 0.6667, 0.0701], ["N", 0.3333, 0.1667, 0.0701], ["N", 0.5, 0.5, 0.0701], ["N", 0.6667, 0.8333, 0.0701], ["N", 0.5, 0.0, 0.0701], ["N", 0.6667, 0.3333, 0.0701], ["N", 0.8333, 0.6667, 0.0701], ["N", 0.8333, 0.1667, 0.0701], ["Ga", 0.0, 0.5, 0.1126], ["Ga", 0.1667, 0.8333, 0.1126], ["Ga", 0.0, 0.0, 0.1126], ["Ga", 0.1667, 0.3333, 0.1126], ["Ga", 0.3333, 0.6667, 0.1126], ["Ga", 0.3333, 0.1667, 0.1126], ["Ga", 0.5, 0.5, 0.1126], ["Ga", 0.6667, 0.8333, 0.1126], ["Ga", 0.5, 0.0, 0.1126], ["Ga", 0.6667, 0.3333, 0.1126], ["Ga", 0.8333, 0.6667, 0.1126], ["Ga", 0.8333, 0.1667, 0.1126], ["N", 0.1667, 0.6667, 0.1264], ["N", 0.3333, 1.0, 0.1264], ["N", 0.1667, 0.1667, 0.1264], ["N", 0.3333, 0.5, 0.1264], ["N", 0.5, 0.8333, 0.1264], ["N", 0.5, 0.3333, 0.1264], ["N", 0.6667, 0.6667, 0.1264], ["N", 0.8333, 1.0, 0.1264], ["N", 0.6667, 0.1667, 0.1264], ["N", 0.8333, 0.5, 0.1264], ["N", 0.0, 0.8333, 0.1264], ["N", 1.0, 0.3333, 0.1264], ["Ga", 0.1667, 0.6667, 0.1688], ["Ga", 0.3333, 1.0, 0.1688], ["Ga", 0.1667, 0.1667, 0.1688], ["Ga", 0.3333, 0.5, 0.1688], ["Ga", 0.5, 0.8333, 0.1688], ["Ga", 0.5, 0.3333, 0.1688], ["Ga", 0.6667, 0.6667, 0.1688], ["Ga", 0.8333, 1.0, 0.1688], ["Ga", 0.6667, 0.1667, 0.1688], ["Ga", 0.8333, 0.5, 0.1688], ["Ga", 0.0, 0.8333, 0.1688], ["Ga", 1.0, 0.3333, 0.1688], ["N", 0.0, 0.5, 0.1827], ["N", 0.1667, 0.8333, 0.1827], ["N", 0.0, 0.0, 0.1827], ["N", 0.1667, 0.3333, 0.1827], ["N", 0.3333, 0.6667, 0.1827], ["N", 0.3333, 0.1667, 0.1827], ["N", 0.5, 0.5, 0.1827], ["N", 0.6667, 0.8333, 0.1827], ["N", 0.5, 0.0, 0.1827], ["N", 0.6667, 0.3333, 0.1827], ["N", 0.8333, 0.6667, 0.1827], ["N", 0.8333, 0.1667, 0.1827], ["Ga", 0.0, 0.5, 0.2251], ["Ga", 0.1667, 0.8333, 0.2251], ["Ga", 0.0, 0.0, 0.2251], ["Ga", 0.1667, 0.3333, 0.2251], ["Ga", 0.3333, 0.6667, 0.2251], ["Ga", 0.3333, 0.1667, 0.2251], ["Ga", 0.5, 0.5, 0.2251], ["Ga", 0.6667, 0.8333, 0.2251], ["Ga", 0.5, 0.0, 0.2251], ["Ga", 0.6667, 0.3333, 0.2251], ["Ga", 0.8333, 0.6667, 0.2251], ["Ga", 0.8333, 0.1667, 0.2251], ["N", 0.1667, 0.6667, 0.239], ["N", 0.3333, 1.0, 0.239], ["N", 0.1667, 0.1667, 0.239], ["N", 0.3333, 0.5, 0.239], ["N", 0.5, 0.8333, 0.239], ["N", 0.5, 0.3333, 0.239], ["N", 0.6667, 0.6667, 0.239], ["N", 0.8333, 1.0, 0.239], ["N", 0.6667, 0.1667, 0.239], ["N", 0.8333, 0.5, 0.239], ["N", 0.0, 0.8333, 0.239], ["N", 1.0, 0.3333, 0.239], ["H", 0.3333, 1.0, 0.2611], ["H", 0.1667, 0.1667, 0.2611], ["H", 0.3333, 0.5, 0.2611], ["H", 0.5, 0.8333, 0.2611], ["H", 0.6667, 0.6667, 0.2611], ["H", 0.6667, 0.1667, 0.2611], ["H", 0.8333, 0.5, 0.2611], ["H", 0.0, 0.8333, 0.2611], ["H", 1.0, 0.3333, 0.2611], ["O", 0.1059, 0.9916, 0.9119], ["O", 0.0112, 0.4251, 0.7566], ["O", 0.3519, 0.329, 0.7718], ["O", 0.2113, 0.7065, 0.7475], ["O", 0.8234, 0.8067, 0.9155], ["O", 0.0169, 0.5305, 0.6483], ["Sc", 0.8339, 0.4664, 0.6712], ["O", 0.0379, 0.5064, 0.9581], ["O", 0.6018, 0.0606, 0.9268], ["O", 0.6528, 0.3194, 0.6482], ["Ga", 0.3425, 0.5953, 0.883], ["O", 0.5012, 0.3049, 0.8536], ["O", 0.5062, 0.8597, 0.7391], ["O", 0.3161, 0.1499, 0.6502], ["Ga", 0.9784, 0.8218, 0.938], ["Sc", 0.5026, 0.3258, 0.6792], ["Ga", 0.3282, 0.493, 0.6699], ["O", 0.5813, 0.5144, 0.806], ["Ga", 0.8141, 0.9677, 0.9402], ["O", 0.3256, 0.3386, 0.6917], ["O", 0.6912, 0.3362, 0.9601], ["O", 0.3991, 0.4813, 0.8625], ["Ga", 0.2488, 0.129, 0.7809], ["O", 0.1592, 0.8251, 0.6483], ["O", 0.174, 0.5416, 0.9066], ["Ga", 0.3982, 0.831, 0.8332], ["O", 0.9924, 0.116, 0.6915], ["Ga", 0.478, 0.3953, 0.885], ["O", 0.2709, 0.6605, 0.8511], ["O", 0.4708, 0.1199, 0.6921], ["O", 0.8477, 0.1439, 0.744], ["O", 0.3462, 0.9843, 0.905], ["Ga", 0.199, 0.5108, 0.9445], ["O", 0.8666, 0.3399, 0.913], ["O", 0.8593, 0.7842, 0.698], ["O", 0.8838, 0.0063, 0.824], ["O", 0.1927, 0.5338, 0.694], ["Sc", 0.6627, 0.0179, 0.7625], ["O", 0.3961, 0.5297, 0.9215], ["O", 0.1016, 0.7967, 0.8516], ["O", 0.6533, 0.4974, 0.9058], ["Ga", 0.7469, 0.2176, 0.9396], ["Sc", 0.2311, 0.9742, 0.8705], ["O", 0.752, 0.393, 0.8155], ["O", 0.6427, 0.8361, 0.7867], ["Ga", 0.3555, 0.355, 0.942], ["O", 0.8664, 0.0683, 0.9073], ["O", 0.169, 0.3382, 0.7366], ["Ga", 0.6983, 0.9512, 0.8211], ["Sc", 0.1472, 0.792, 0.7797], ["Ga", 0.0142, 0.1655, 0.7302], ["O", 0.3339, 0.1805, 0.9612], ["O", 0.6572, 0.9789, 0.6899], ["O", 0.5652, 0.8626, 0.8482], ["O", 0.0098, 0.999, 0.6471], ["Ga", 0.914, 0.4335, 0.7919], ["Sc", 0.5807, 0.1858, 0.831], ["O", 0.0368, 0.6137, 0.8058], ["O", 0.8013, 0.1384, 0.6464], ["O", 0.8355, 0.6498, 0.9616], ["O", 0.0901, 0.0364, 0.8575], ["Sc", 0.8261, 0.6224, 0.7297], ["Ga", 0.1043, 0.5519, 0.7259], ["Ga", 0.6646, 0.6846, 0.7823], ["Ga", 0.6861, 0.4933, 0.9452], ["Ga", 0.0167, 0.1959, 0.8287], ["Ga", 0.1922, 0.6597, 0.6657], ["O", 0.1851, 0.3288, 0.6475], ["O", 0.156, 0.9721, 0.6917], ["Ga", 0.3234, 0.9781, 0.6689], ["O", 0.3246, 0.6341, 0.6453], ["O", 0.3451, 0.6729, 0.962], ["O", 0.0135, 0.2359, 0.8672], ["O", 0.8358, 0.7214, 0.7988], ["O", 0.4663, 0.7749, 0.9008], ["Ga", 0.8736, 0.2788, 0.8755], ["O", 0.0082, 0.7736, 0.7474], ["O", 0.3545, 0.561, 0.7683], ["O", 0.3266, 0.8205, 0.6873], ["O", 0.2009, 0.3542, 0.9602], ["O", 0.4875, 0.0132, 0.6458], ["Ga", 0.453, 0.1262, 0.7315], ["Ga", 0.9951, 0.8397, 0.6675], ["Ga", 0.163, 0.1706, 0.6684], ["O", 0.9623, 0.6708, 0.911], ["O", 0.3433, 0.8176, 0.7957], ["O", 0.6299, 0.5783, 0.7494], ["Ga", 0.9991, 0.5281, 0.9086], ["O", 0.6851, 0.5019, 0.6927], ["Sc", 0.401, 0.3583, 0.8237], ["O", 0.3513, 0.2616, 0.9092], ["O", 0.5243, 0.4757, 0.9627], ["O", 0.9486, 0.9529, 0.9622], ["O", 0.6597, 0.0811, 0.8039], ["Ga", 0.3756, 0.7329, 0.7641], ["O", 0.8112, 0.682, 0.8535], ["O", 0.4104, 0.9942, 0.8496], ["O", 0.7885, 0.4525, 0.7598], ["O", 0.491, 0.3125, 0.729], ["O", 0.9597, 0.4799, 0.8672], ["O", 0.6155, 0.1702, 0.7505], ["Sc", 0.6733, 0.6653, 0.6739], ["Sc", 0.1717, 0.3852, 0.7782], ["Ga", 0.6448, 0.129, 0.6694], ["O", 0.7165, 0.8382, 0.6486], ["Ga", 0.1107, 0.9443, 0.7305], ["O", 0.4875, 0.6447, 0.6951], ["Ga", 0.8077, 0.6664, 0.8922], ["O", 0.8278, 0.1371, 0.9622], ["O", 0.1549, 0.8752, 0.9584], ["Ga", 0.8237, 0.0103, 0.6692], ["Sc", 0.978, 0.8753, 0.8281], ["O", 0.6921, 0.1645, 0.8648], ["O", 0.0822, 0.0702, 0.7513], ["Sc", 0.5284, 0.9843, 0.8893], ["O", 0.1876, 0.2505, 0.8114], ["Ga", 0.4925, 0.7148, 0.9358], ["Ga", 0.757, 0.5606, 0.823], ["Sc", 0.5791, 0.3696, 0.7705], ["Ga", 0.0135, 0.0743, 0.8892], ["O", 0.6473, 0.8287, 0.9586], ["Ga", 0.088, 0.6247, 0.845], ["O", 0.1426, 0.9567, 0.8004], ["O", 0.9421, 0.5406, 0.7096], ["Sc", 0.8143, 0.3119, 0.7336], ["O", 0.5025, 0.4969, 0.6496], ["O", 0.7677, 0.2795, 0.6926], ["O", 0.9984, 0.3317, 0.8074], ["O", 0.8524, 0.6692, 0.6483], ["Ga", 0.2704, 0.0425, 0.9331], ["O", 0.2888, 0.0164, 0.7508], ["Ga", 0.488, 0.816, 0.6993], ["Sc", 0.3874, 0.4335, 0.7337], ["O", 0.4462, 0.2108, 0.8006]]}, "structure_after_r2scan": {"lattice_angstrom": [[9.567, 5.524, 0.0], [-9.567, 5.524, 0.0], [0.0, 0.0, 46.15]], "sites_fractional": [["Ga", 0.0026, 0.5044, 0.6084], ["Ga", 0.1641, 0.833, 0.607], ["Ga", 0.9997, 0.0013, 0.6063], ["Ga", 0.167, 0.3349, 0.6078], ["Ga", 0.3353, 0.665, 0.6061], ["Ga", 0.3298, 0.1658, 0.6092], ["Ga", 0.4986, 0.4993, 0.609], ["Ga", 0.6722, 0.8368, 0.609], ["Ga", 0.4985, 0.002, 0.607], ["Ga", 0.6613, 0.3308, 0.6081], ["Ga", 0.834, 0.6666, 0.6081], ["Ga", 0.8301, 0.1674, 0.6072], ["N", 0.1687, 0.6692, 0.5935], ["N", 0.3296, 0.0002, 0.5939], ["N", 0.1664, 0.1677, 0.5938], ["N", 0.3345, 0.4986, 0.5933], ["N", 0.5036, 0.8354, 0.5949], ["N", 0.4957, 0.3319, 0.5946], ["N", 0.6663, 0.6665, 0.5949], ["N", 0.8342, 0.0025, 0.5935], ["N", 0.6648, 0.1681, 0.5932], ["N", 0.8317, 0.4984, 0.5946], ["N", 0.9984, 0.8332, 0.5936], ["N", 0.9995, 0.3356, 0.5948], ["Ga", 0.1668, 0.6669, 0.5515], ["Ga", 0.3327, 0.0005, 0.5518], ["Ga", 0.1673, 0.1671, 0.5518], ["Ga", 0.3339, 0.4993, 0.5515], ["Ga", 0.5013, 0.8339, 0.5521], ["Ga", 0.4992, 0.3331, 0.5523], ["Ga", 0.6664, 0.6665, 0.5524], ["Ga", 0.8332, 0.0001, 0.5516], ["Ga", 0.6666, 0.1672, 0.5515], ["Ga", 0.833, 0.4996, 0.5522], ["Ga", 0.9997, 0.8331, 0.5515], ["Ga", 0.0001, 0.3338, 0.5522], ["N", 0.0, 0.5, 0.5378], ["N", 0.1667, 0.8333, 0.5378], ["N", 0.0, 0.0, 0.5378], ["N", 0.1667, 0.3333, 0.5378], ["N", 0.3333, 0.6667, 0.5378], ["N", 0.3333, 0.1667, 0.5378], ["N", 0.5, 0.5, 0.5378], ["N", 0.6667, 0.8333, 0.5378], ["N", 0.5, 0.0, 0.5378], ["N", 0.6667, 0.3333, 0.5378], ["N", 0.8333, 0.6667, 0.5378], ["N", 0.8333, 0.1667, 0.5378], ["Ga", 0.0, 0.5, 0.4954], ["Ga", 0.1667, 0.8333, 0.4954], ["Ga", 0.0, 0.0, 0.4954], ["Ga", 0.1667, 0.3333, 0.4954], ["Ga", 0.3333, 0.6667, 0.4954], ["Ga", 0.3333, 0.1667, 0.4954], ["Ga", 0.5, 0.5, 0.4954], ["Ga", 0.6667, 0.8333, 0.4954], ["Ga", 0.5, 0.0, 0.4954], ["Ga", 0.6667, 0.3333, 0.4954], ["Ga", 0.8333, 0.6667, 0.4954], ["Ga", 0.8333, 0.1667, 0.4954], ["N", 0.1667, 0.6667, 0.4815], ["N", 0.3333, 1.0, 0.4815], ["N", 0.1667, 0.1667, 0.4815], ["N", 0.3333, 0.5, 0.4815], ["N", 0.5, 0.8333, 0.4815], ["N", 0.5, 0.3333, 0.4815], ["N", 0.6667, 0.6667, 0.4815], ["N", 0.8333, 1.0, 0.4815], ["N", 0.6667, 0.1667, 0.4815], ["N", 0.8333, 0.5, 0.4815], ["N", 0.0, 0.8333, 0.4815], ["N", 1.0, 0.3333, 0.4815], ["Ga", 0.1667, 0.6667, 0.4391], ["Ga", 0.3333, 1.0, 0.4391], ["Ga", 0.1667, 0.1667, 0.4391], ["Ga", 0.3333, 0.5, 0.4391], ["Ga", 0.5, 0.8333, 0.4391], ["Ga", 0.5, 0.3333, 0.4391], ["Ga", 0.6667, 0.6667, 0.4391], ["Ga", 0.8333, 1.0, 0.4391], ["Ga", 0.6667, 0.1667, 0.4391], ["Ga", 0.8333, 0.5, 0.4391], ["Ga", 0.0, 0.8333, 0.4391], ["Ga", 1.0, 0.3333, 0.4391], ["N", 0.0, 0.5, 0.4253], ["N", 0.1667, 0.8333, 0.4253], ["N", 0.0, 0.0, 0.4253], ["N", 0.1667, 0.3333, 0.4253], ["N", 0.3333, 0.6667, 0.4253], ["N", 0.3333, 0.1667, 0.4253], ["N", 0.5, 0.5, 0.4253], ["N", 0.6667, 0.8333, 0.4253], ["N", 0.5, 0.0, 0.4253], ["N", 0.6667, 0.3333, 0.4253], ["N", 0.8333, 0.6667, 0.4253], ["N", 0.8333, 0.1667, 0.4253], ["Ga", 0.0, 0.5, 0.3829], ["Ga", 0.1667, 0.8333, 0.3829], ["Ga", 0.0, 0.0, 0.3829], ["Ga", 0.1667, 0.3333, 0.3829], ["Ga", 0.3333, 0.6667, 0.3829], ["Ga", 0.3333, 0.1667, 0.3829], ["Ga", 0.5, 0.5, 0.3829], ["Ga", 0.6667, 0.8333, 0.3829], ["Ga", 0.5, 0.0, 0.3829], ["Ga", 0.6667, 0.3333, 0.3829], ["Ga", 0.8333, 0.6667, 0.3829], ["Ga", 0.8333, 0.1667, 0.3829], ["N", 0.1667, 0.6667, 0.369], ["N", 0.3333, 1.0, 0.369], ["N", 0.1667, 0.1667, 0.369], ["N", 0.3333, 0.5, 0.369], ["N", 0.5, 0.8333, 0.369], ["N", 0.5, 0.3333, 0.369], ["N", 0.6667, 0.6667, 0.369], ["N", 0.8333, 1.0, 0.369], ["N", 0.6667, 0.1667, 0.369], ["N", 0.8333, 0.5, 0.369], ["N", 0.0, 0.8333, 0.369], ["N", 1.0, 0.3333, 0.369], ["H", 0.3333, 1.0, 0.3469], ["H", 0.1667, 0.1667, 0.3469], ["H", 0.3333, 0.5, 0.3469], ["H", 0.5, 0.8333, 0.3469], ["H", 0.6667, 0.6667, 0.3469], ["H", 0.6667, 0.1667, 0.3469], ["H", 0.8333, 0.5, 0.3469], ["H", 0.0, 0.8333, 0.3469], ["H", 1.0, 0.3333, 0.3469], ["Ga", 0.0027, 0.5022, 0.9968], ["Ga", 0.1635, 0.8356, 0.9967], ["Ga", 0.9949, 0.9953, 0.0], ["Ga", 0.1677, 0.3328, 0.9999], ["Ga", 0.3332, 0.6684, 0.0014], ["Ga", 0.3332, 0.168, 0.9999], ["Ga", 0.5033, 0.4985, 0.0017], ["Ga", 0.6667, 0.8327, 0.9992], ["Ga", 0.5015, 0.0004, 0.006], ["Ga", 0.6688, 0.3336, 0.0001], ["Ga", 0.8349, 0.6663, 0.0008], ["Ga", 0.8373, 0.1646, 0.0007], ["N", 0.1664, 0.6712, 0.0129], ["N", 0.333, 0.9996, 0.0128], ["N", 0.1638, 0.1642, 0.0134], ["N", 0.3359, 0.5007, 0.0142], ["N", 0.5018, 0.834, 0.0144], ["N", 0.5015, 0.3302, 0.0148], ["N", 0.6675, 0.6682, 0.014], ["N", 0.83, 0.9965, 0.0148], ["N", 0.6687, 0.1673, 0.0139], ["N", 0.8364, 0.4985, 0.0137], ["N", 0.0007, 0.8324, 0.0143], ["N", 0.0023, 0.3355, 0.0132], ["Ga", 0.1653, 0.6673, 0.0552], ["Ga", 0.331, 0.9993, 0.0562], ["Ga", 0.1655, 0.1663, 0.0558], ["Ga", 0.3334, 0.4995, 0.0563], ["Ga", 0.5007, 0.8321, 0.057], ["Ga", 0.5004, 0.3328, 0.0565], ["Ga", 0.6674, 0.6673, 0.0562], ["Ga", 0.833, 0.9992, 0.0564], ["Ga", 0.6685, 0.1684, 0.0568], ["Ga", 0.8348, 0.5001, 0.0558], ["Ga", 0.0003, 0.8332, 0.056], ["Ga", 0.001, 0.3347, 0.0556], ["N", 0.0, 0.5, 0.0701], ["N", 0.1667, 0.8333, 0.0701], ["N", 0.0, 0.0, 0.0701], ["N", 0.1667, 0.3333, 0.0701], ["N", 0.3333, 0.6667, 0.0701], ["N", 0.3333, 0.1667, 0.0701], ["N", 0.5, 0.5, 0.0701], ["N", 0.6667, 0.8333, 0.0701], ["N", 0.5, 0.0, 0.0701], ["N", 0.6667, 0.3333, 0.0701], ["N", 0.8333, 0.6667, 0.0701], ["N", 0.8333, 0.1667, 0.0701], ["Ga", 0.0, 0.5, 0.1126], ["Ga", 0.1667, 0.8333, 0.1126], ["Ga", 0.0, 0.0, 0.1126], ["Ga", 0.1667, 0.3333, 0.1126], ["Ga", 0.3333, 0.6667, 0.1126], ["Ga", 0.3333, 0.1667, 0.1126], ["Ga", 0.5, 0.5, 0.1126], ["Ga", 0.6667, 0.8333, 0.1126], ["Ga", 0.5, 0.0, 0.1126], ["Ga", 0.6667, 0.3333, 0.1126], ["Ga", 0.8333, 0.6667, 0.1126], ["Ga", 0.8333, 0.1667, 0.1126], ["N", 0.1667, 0.6667, 0.1264], ["N", 0.3333, 1.0, 0.1264], ["N", 0.1667, 0.1667, 0.1264], ["N", 0.3333, 0.5, 0.1264], ["N", 0.5, 0.8333, 0.1264], ["N", 0.5, 0.3333, 0.1264], ["N", 0.6667, 0.6667, 0.1264], ["N", 0.8333, 1.0, 0.1264], ["N", 0.6667, 0.1667, 0.1264], ["N", 0.8333, 0.5, 0.1264], ["N", 0.0, 0.8333, 0.1264], ["N", 1.0, 0.3333, 0.1264], ["Ga", 0.1667, 0.6667, 0.1688], ["Ga", 0.3333, 1.0, 0.1688], ["Ga", 0.1667, 0.1667, 0.1688], ["Ga", 0.3333, 0.5, 0.1688], ["Ga", 0.5, 0.8333, 0.1688], ["Ga", 0.5, 0.3333, 0.1688], ["Ga", 0.6667, 0.6667, 0.1688], ["Ga", 0.8333, 1.0, 0.1688], ["Ga", 0.6667, 0.1667, 0.1688], ["Ga", 0.8333, 0.5, 0.1688], ["Ga", 0.0, 0.8333, 0.1688], ["Ga", 1.0, 0.3333, 0.1688], ["N", 0.0, 0.5, 0.1827], ["N", 0.1667, 0.8333, 0.1827], ["N", 0.0, 0.0, 0.1827], ["N", 0.1667, 0.3333, 0.1827], ["N", 0.3333, 0.6667, 0.1827], ["N", 0.3333, 0.1667, 0.1827], ["N", 0.5, 0.5, 0.1827], ["N", 0.6667, 0.8333, 0.1827], ["N", 0.5, 0.0, 0.1827], ["N", 0.6667, 0.3333, 0.1827], ["N", 0.8333, 0.6667, 0.1827], ["N", 0.8333, 0.1667, 0.1827], ["Ga", 0.0, 0.5, 0.2251], ["Ga", 0.1667, 0.8333, 0.2251], ["Ga", 0.0, 0.0, 0.2251], ["Ga", 0.1667, 0.3333, 0.2251], ["Ga", 0.3333, 0.6667, 0.2251], ["Ga", 0.3333, 0.1667, 0.2251], ["Ga", 0.5, 0.5, 0.2251], ["Ga", 0.6667, 0.8333, 0.2251], ["Ga", 0.5, 0.0, 0.2251], ["Ga", 0.6667, 0.3333, 0.2251], ["Ga", 0.8333, 0.6667, 0.2251], ["Ga", 0.8333, 0.1667, 0.2251], ["N", 0.1667, 0.6667, 0.239], ["N", 0.3333, 1.0, 0.239], ["N", 0.1667, 0.1667, 0.239], ["N", 0.3333, 0.5, 0.239], ["N", 0.5, 0.8333, 0.239], ["N", 0.5, 0.3333, 0.239], ["N", 0.6667, 0.6667, 0.239], ["N", 0.8333, 1.0, 0.239], ["N", 0.6667, 0.1667, 0.239], ["N", 0.8333, 0.5, 0.239], ["N", 0.0, 0.8333, 0.239], ["N", 1.0, 0.3333, 0.239], ["H", 0.3333, 1.0, 0.2611], ["H", 0.1667, 0.1667, 0.2611], ["H", 0.3333, 0.5, 0.2611], ["H", 0.5, 0.8333, 0.2611], ["H", 0.6667, 0.6667, 0.2611], ["H", 0.6667, 0.1667, 0.2611], ["H", 0.8333, 0.5, 0.2611], ["H", 0.0, 0.8333, 0.2611], ["H", 1.0, 0.3333, 0.2611], ["O", 0.1014, 0.9981, 0.9118], ["O", 0.0045, 0.4378, 0.7567], ["O", 0.3437, 0.3407, 0.7717], ["O", 0.2046, 0.7194, 0.7472], ["O", 0.8164, 0.81, 0.9159], ["O", 0.013, 0.5368, 0.648], ["Sc", 0.8306, 0.4763, 0.6713], ["O", 0.036, 0.5097, 0.9577], ["O", 0.5975, 0.0627, 0.9269], ["O", 0.65, 0.3261, 0.6482], ["Ga", 0.3356, 0.607, 0.8822], ["O", 0.4929, 0.3179, 0.8527], ["O", 0.5006, 0.869, 0.739], ["O", 0.3127, 0.1561, 0.6502], ["Ga", 0.9739, 0.8253, 0.9377], ["Sc", 0.4985, 0.3336, 0.6794], ["Ga", 0.3202, 0.4977, 0.6702], ["O", 0.5742, 0.5259, 0.8056], ["Ga", 0.8107, 0.9691, 0.9397], ["O", 0.32, 0.3453, 0.6918], ["O", 0.6886, 0.3387, 0.9597], ["O", 0.3922, 0.4944, 0.862], ["Ga", 0.2416, 0.1404, 0.7805], ["O", 0.1562, 0.8314, 0.6482], ["O", 0.1687, 0.5465, 0.9062], ["Ga", 0.3909, 0.8449, 0.833], ["O", 0.9867, 0.1229, 0.6914], ["Ga", 0.4702, 0.4068, 0.8843], ["O", 0.2635, 0.6756, 0.8513], ["O", 0.4666, 0.1285, 0.6924], ["O", 0.8414, 0.1543, 0.744], ["O", 0.3418, 0.9916, 0.9044], ["Ga", 0.1977, 0.5151, 0.9438], ["O", 0.8603, 0.3473, 0.9126], ["O", 0.8533, 0.7918, 0.6974], ["O", 0.8764, 0.0186, 0.8241], ["O", 0.1861, 0.5413, 0.694], ["Sc", 0.6553, 0.0283, 0.7627], ["O", 0.3915, 0.5366, 0.9218], ["O", 0.0943, 0.8112, 0.8514], ["O", 0.6475, 0.502, 0.9054], ["Ga", 0.7443, 0.22, 0.939], ["Sc", 0.2262, 0.9882, 0.8704], ["O", 0.7435, 0.4052, 0.8148], ["O", 0.6343, 0.8472, 0.7873], ["Ga", 0.3528, 0.3595, 0.9415], ["O", 0.8628, 0.0732, 0.9074], ["O", 0.1603, 0.3496, 0.7361], ["Ga", 0.6905, 0.9632, 0.8214], ["Sc", 0.1412, 0.8048, 0.7796], ["Ga", 0.0073, 0.1758, 0.7299], ["O", 0.3312, 0.1838, 0.9606], ["O", 0.6526, 0.9858, 0.6898], ["O", 0.5571, 0.8768, 0.8487], ["O", 0.0062, 0.0041, 0.6468], ["Ga", 0.9075, 0.4468, 0.7919], ["Sc", 0.5723, 0.1979, 0.8307], ["O", 0.0292, 0.6272, 0.8059], ["O", 0.797, 0.1433, 0.6463], ["O", 0.8316, 0.6518, 0.9612], ["O", 0.0872, 0.0518, 0.8573], ["Sc", 0.821, 0.6333, 0.7297], ["Ga", 0.0992, 0.563, 0.726], ["Ga", 0.6571, 0.6967, 0.7822], ["Ga", 0.6828, 0.4955, 0.9446], ["Ga", 0.0092, 0.2081, 0.8286], ["Ga", 0.1878, 0.6668, 0.6658], ["O", 0.1808, 0.3326, 0.6474], ["O", 0.1509, 0.9797, 0.6915], ["Ga", 0.3206, 0.9863, 0.6691], ["O", 0.3176, 0.6372, 0.6452], ["O", 0.3409, 0.6787, 0.9619], ["O", 0.0042, 0.2468, 0.8672], ["O", 0.8285, 0.735, 0.7988], ["O", 0.4592, 0.7819, 0.9008], ["Ga", 0.866, 0.2929, 0.8744], ["O", 0.0016, 0.7858, 0.7475], ["O", 0.3444, 0.5714, 0.7678], ["O", 0.3238, 0.8282, 0.6869], ["O", 0.1986, 0.3581, 0.96], ["O", 0.4851, 0.0228, 0.6458], ["Ga", 0.4477, 0.1372, 0.7317], ["Ga", 0.9905, 0.8458, 0.6675], ["Ga", 0.1579, 0.1751, 0.6686], ["O", 0.9577, 0.6776, 0.9108], ["O", 0.3369, 0.8306, 0.7955], ["O", 0.6241, 0.5909, 0.7492], ["Ga", 0.995, 0.535, 0.9088], ["O", 0.6801, 0.5093, 0.6928], ["Sc", 0.3924, 0.3697, 0.8226], ["O", 0.3444, 0.2695, 0.908], ["O", 0.5214, 0.4768, 0.9624], ["O", 0.9451, 0.955, 0.9621], ["O", 0.6519, 0.0925, 0.804], ["Ga", 0.368, 0.7444, 0.764], ["O", 0.8029, 0.6905, 0.8537], ["O", 0.4032, 0.008, 0.8489], ["O", 0.7817, 0.4636, 0.7593], ["O", 0.485, 0.3228, 0.7291], ["O", 0.954, 0.4925, 0.8671], ["O", 0.6099, 0.1805, 0.7504], ["Sc", 0.666, 0.6708, 0.6741], ["Sc", 0.1617, 0.3957, 0.7777], ["Ga", 0.6422, 0.1379, 0.6696], ["O", 0.7121, 0.8432, 0.6485], ["Ga", 0.1057, 0.9555, 0.7304], ["O", 0.4812, 0.6516, 0.695], ["Ga", 0.802, 0.6717, 0.8921], ["O", 0.8257, 0.141, 0.9619], ["O", 0.1513, 0.8774, 0.9581], ["Ga", 0.8179, 0.0152, 0.6694], ["Sc", 0.9709, 0.8886, 0.8281], ["O", 0.6838, 0.177, 0.8648], ["O", 0.0774, 0.0822, 0.7509], ["Sc", 0.5231, 0.9932, 0.8889], ["O", 0.1786, 0.262, 0.811], ["Ga", 0.488, 0.7227, 0.9356], ["Ga", 0.7497, 0.5729, 0.8227], ["Sc", 0.5738, 0.3826, 0.7703], ["Ga", 0.0127, 0.089, 0.8892], ["O", 0.6435, 0.8323, 0.9586], ["Ga", 0.0804, 0.6395, 0.845], ["O", 0.1348, 0.969, 0.8002], ["O", 0.9397, 0.5551, 0.7091], ["Sc", 0.8076, 0.3208, 0.7338], ["O", 0.4983, 0.5017, 0.6495], ["O", 0.7657, 0.289, 0.6926], ["O", 0.9896, 0.343, 0.8073], ["O", 0.8483, 0.674, 0.6483], ["Ga", 0.2641, 0.0432, 0.9331], ["O", 0.2825, 0.0278, 0.7507], ["Ga", 0.4837, 0.824, 0.6995], ["Sc", 0.3793, 0.4429, 0.7337], ["O", 0.4399, 0.2237, 0.7999]]}, "definitions": "The barrier for holes is the channel's valence edge less the insulator's, and that for electrons is the insulator's conduction edge less the channel's. By our own rule, the glass's valence edge passes over one filled level for every 20 anions, which in oxides usually puts it 0.2 to 0.7 eV under the highest, and with nitrogen can put it further. Its conduction edge passes over up to as many empty levels that are spread over fewer than ten atoms.", "run_times": ["r²SCAN and HSE06 on the channel's crystal (4 atoms): 11 s on 16 vCPUs (Intel Xeon).", "melt, quench and vibrations of the glass with PET-MAD, 6 runs (115 atoms): 1,073 to 2,518 s each on 4 vCPUs (AMD EPYC, Intel Xeon).", "r²SCAN relaxation of the glass in the DFT code, 6 runs (115 atoms): 68 to 419 s each on 16 vCPUs (AMD EPYC, Intel Xeon).", "levels of the glass in the DFT code, once with HSE06 and twice with dielectric-dependent PBE0, 6 runs (115 atoms): 384 to 700 s each on 16 vCPUs (AMD EPYC, Intel Xeon).", "melt and quench of the insulator on the channel with PET-MAD, 10 runs (302 atoms): 812 to 4,090 s each on 16 vCPUs (AMD EPYC, Intel Xeon).", "r²SCAN relaxation of the stack in the DFT code, 10 runs (392 atoms): 371 to 760 s each on 16 vCPUs (AMD EPYC)."]}